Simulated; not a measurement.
{"formula": "TiCr", "space_group": "P6_3/mmc", "property": "plasma frequency and Fermi velocity", "method": {"name": "r²SCAN", "program": "The DFT code and BoltzTraP2 26.3.1", "known_error": "In our tests on 28 metals, its plasma frequencies missed the measured ones by 13% in the median and were mostly too high, most of all in the magnets Fe and FeSn, at 1.7 and 2.6 times the measured."}, "notes": ["BoltzTraP2 interpolated the bands from 505 irreducible k-points. The sums over the Fermi surface are at 300 K, without spin–orbit coupling, averaged over magnetic domains. The plasma frequency is Drude's, unscreened. All electrons are taken to have one mean free path λ, which isn't calculated. Correlations that make electrons heavier are left out.", "These are the figures of the magnetic order that is given, and can change much with that order.", "The remaining notes are on the crystal's structure and ground state.", "r²SCAN puts the magnetic metals Cr, Fe and Co too low in energy beside many of their compounds, so one that has been made can seem unstable, most of all where that element is among its competing phases.", "r²SCAN can give a metal moments that are too large, or that the real one lacks, and can choose the wrong order."], "caution": "The crystal's structure or ground state is in some doubt; see the notes after the results.", "structure": {"cell": {"a": 5.07, "c": 8.153}, "sites": [["Ti", "2a", 0, 0, 0], ["Ti", "4f", "1/3", "2/3", 0.0624], ["Cr", "6h", 0.8249, 0.6498, 0.25]], "relaxed_in": "r²SCAN", "starting_structure": "a calculated one from the Open Quantum Materials Database"}, "values": {"plasma_frequency_eV": 0.91, "rms_fermi_velocity_1e5_m_per_s": 1.19, "resistivity_times_mean_free_path_1e-16_ohm_m2": 79.0, "lowest_plasma_frequency_eV": 0.83, "highest_plasma_frequency_eV": 0.94, "resistivity_times_mean_free_path_along_best_axis_1e-16_ohm_m2": 73.1, "resistivity_times_mean_free_path_along_worst_axis_1e-16_ohm_m2": 94.4}, "ground_state": {"method": "r²SCAN", "program": "dft", "energy_above_hull_meV_per_atom": 159, "magnetic_order": "antiferromagnetic"}, "notes_on_the_results": {"notes": ["The plasma frequency is 0.94 eV in the ab plane and 0.83 along c, with a root mean square of 0.91. On their own k-mesh, these sums have 0.34 states per eV and atom at the Fermi level.", "The resistivity times λ is 73.1 × 10⁻¹⁶ Ω m² in the ab plane and 94.4 along c, with a harmonic mean of 79.0.", "The remaining notes are on the crystal's structure and ground state.", "A non-collinear magnetic order, of which none was calculated, is likely to be lower.", "In its magnetic order, a distortion strains the crystal by up to 0.7% and shifts atoms by up to 0.07 Å, which is averaged out in the structure that is given."]}, "run_times": {"this_property": ["r²SCAN single point with band energies, 5 runs (12 atoms, 500 k-points, spin-polarised): from 51 s (bands at 93 k-points) to 2.5 min (bands at 320 k-points) on 16 vCPUs (Intel Xeon), summing to 8.5 min.", "BoltzTraP2, band interpolation and Boltzmann transport, 3 runs (12 atoms, 22 bands): from 5 s (93 irreducible k-points) to 6 s (505 irreducible k-points) on 4 vCPUs (AMD EPYC), summing to 16 s.", "Together these used 2.3 vCPU-hours."]}}